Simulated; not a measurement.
{"formula": "IrSi", "space_group": "Pnma", "property": "surface energy and work function", "of": {"face": "(0 0 1)", "termination": "Si, with Ir at 0.89 Å beneath it as cut"}, "method": {"name": "r²SCAN on a slab", "program": "dft", "known_error": "In our r²SCAN tests, work functions were 0.2 eV too low on average and up to 0.7 (37 faces of 16 crystals), and five elements' mean surface energies within 21% of measurement; compounds' are untested."}, "notes": ["The surface stress is rough: in our test on one face of a metal, it went from 0.8 to 1.9 N/m with the mesh and the thickness.", "The cut breaks 22.2 Ir–Si (2.44 to 2.46 Å) and 11.1 Ir–Ir (3.05 Å) bonds per nm², for the two new faces together.", "The slab is bare and stoichiometric. A learned potential (PET-OMat) chose its cut and starting positions, from which r²SCAN relaxed it. A reconstruction may have been missed, and no other thickness was tried.", "The values leave out spin–orbit coupling."], "caution": "The crystal's structure or ground state is in some doubt; see the notes after the results.", "structure": {"cell": {"a": 5.542, "b": 3.251, "c": 6.272}, "sites": [["Ir", "4c", 0.0013, 0.25, 0.2053], ["Si", "4c", 0.1813, 0.25, 0.5631]], "relaxed_in": "r²SCAN", "starting_structure": "a measured one from the Crystallography Open Database", "slab": {"atoms": 48, "thickness_A": 18.8, "surface_cell": {"a": 6.42, "b": 6.42, "gamma": 60.8}}}, "values": {"surface_energy_J_per_m2": 2.35, "work_function_eV": 4.83, "tensile_surface_stress_averaged_over_directions_N_per_m": -2.2, "outer_atoms_move_out_from_slab_middle_A": {"Si": {"least": -0.44, "greatest": -0.16}}}, "measured": ["The measured work function is 5.08 eV, on a bulk sample (quoted by Drummond, 1999).", "A measured value depends on the face, and on how clean and flat the surface was."], "ground_state": {"method": "r²SCAN", "program": "dft", "energy_above_hull_meV_per_atom": 0, "magnetic_order": "none"}, "notes_on_the_results": {"notes": ["Relaxing doubles the face's cell.", "The remaining notes are on the crystal's structure and ground state.", "Learned potentials relaxed some other structures of this formula and put them higher, and DFT didn't calculate them, so one may still be lower."]}, "run_times": {"this_property": ["The learned potential PET-OMat, screening and relaxations of candidate slabs, 3 runs (at most 112 atoms): from 44 s (1 face) to 4.5 min (14 faces) on 16 vCPUs (AMD EPYC), summing to 6.0 min.", "r²SCAN relaxation in a fixed cell, 4 runs (cell with vacuum): from 76 s (24 atoms, 72 k-points, 5 steps) to 4.5 min (48 atoms, 36 k-points, 6 steps) on 16 vCPUs, summing to 12 min.", "r²SCAN single point, 7 runs: from 8 s (8 atoms, 1,836 k-points) to 1.9 min (48 atoms, 81 k-points, cell with vacuum) on 16 vCPUs, summing to 4.6 min.", "Together these used 6.0 vCPU-hours.", "These runs were for 4 cuts of its faces together."]}}